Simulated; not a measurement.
{"property": "formation energy and charge levels of a defect in a 2D semiconductor or insulator", "host": "monolayer WSSe (Janus 2H)", "formula": "WSSe", "defect": "Se on a site of W", "symbol": "Se_W", "series": ["Atoms on a site of W, in monolayer WSSe, with what is put in changing", "Monolayers with Se on the site of a cation, with the host changing"], "method": "Plane-wave PAW DFT in our DFT code, on a free-standing monolayer that repeats only in its plane, with no symmetry and no vibrations. r²SCAN+rVV10 made 75 rough relaxations in a cell of 48 sites at one k-point, from different sites, remade bonds, random moves and net spins, and from the lowest neutral shapes among 120 relaxations in the learned potential PET-MAD and in another. r²SCAN+rVV10 relaxed the lowest few at each charge in the main cell of 108 sites at Γ, and HSE06, which has no dispersion here, relaxed the lowest few of those, and each charge's shape at the next. r²SCAN+rVV10 also tried HSE06's lowest. rev-vdW-DF2 relaxed only r²SCAN+rVV10's lowest, or failing that HSE06's. Each of these three functionals has its own lattice, which is held. Forces were brought under 0.025 eV/Å. The charges from −2 to +2 were tried. The screened hybrid is a single point on HSE06's structure. It is r²SCAN with a share of exact exchange that follows the sheet's calculated screening, from 7% at short range to 100% at long range. Spin–orbit coupling is only in the values that name it, which are single points with any moment along the normal. Each listed charge's lowest state in the main cell was tested by our DFT code's search for lower electronic states. A charged cell is corrected to a lone defect by our own form of the dielectric-slab correction (after Komsa and others, Phys. Rev. X 4, 031044), with r²SCAN+rVV10's static polarisabilities and the far atoms' potentials.", "lab_check_and_known_error": "This kind missed its lab check for levels, sites and ionisation energies, and passed it for the type of doping. The levels were measured by tunnelling in Mo and W dichalcogenides on substrates, while these sheets are free, and are themselves uncertain by 0.1 to 0.35 eV. With spin–orbit shifts added, HSE06's one-electron levels missed 21 measured depths by 0.30 eV on average (14% of the gap, against a mark of 10%), mostly by being shallower, and ordered 87% of clearly different pairs rightly. Its charge transition levels missed 12 by 0.29 eV (15%), the screened hybrid's by 0.27 (14%), and both ordered only 55% rightly. HSE06 had the measured type of doping in 24 of 26 cases, and the site, shape or spin in 10 of 14, some of them measured on thicker crystals, and two hosts' ionisation energies missed by 3% on average. Before doubtful measurements were set aside those were 25 of 29, 10 of 15 and, for three hosts, 6%. No formation energy was checked against a measurement. In r²SCAN+rVV10, and mostly in Mo and W dichalcogenides, a cell about twice as large moved formation energies and levels by 0.02 eV on average (under 1% of the mean energy or gap), though a shallow carrier's can move by 0.2. In that functional VASP repeated 49 formation energies to 0.02 eV on average (0.7% of their mean size), and 99 levels to under 0.01 eV (0.3% of the gap). In 59 cases from across this kind, a search with three times the starts found an HSE06 state that was over 0.1 eV lower (4% of a typical gap) at 10 of 195 charges, by up to 0.85 eV, though at none in a Mo or W dichalcogenide.", "definitions": "A defect counts as named while its guests stay near their sites and no other atom leaves its own by most of a bond. Other defects of the same atoms, such as swaps, weren't searched in full. Charge transition levels are thermodynamic, between the lowest shapes and spins found at each charge, and include the weakly screened energy of charging a sheet in vacuum. Of the band gaps, only the screened hybrid's and G₀W₀'s have that energy too, so a level just beyond another method's edge (a negative depth) can be inside a free sheet's gap. The screened hybrid's depths can be a few tenths of an eV too large, as its gap is mostly wider than G₀W₀'s and lacks spin–orbit coupling. A substrate or a dielectric would narrow the gap, and make donors and acceptors shallower. A carrier spreads over the cell if its mean weight on the outer half of the atoms is over 60% of that on all. A charge that is only such a carrier isn't counted, and a method that doesn't hold a charge has no value for its levels. A defect that is positive at mid-gap acts as a donor, and one that is negative as an acceptor, while a neutral one may still be a deep trap. There two charges are given where a level lies within 0.1 eV, and a neutral defect's spread carrier counts as given up. The screening length is 2π times the in-plane polarisability. One-electron levels are Kohn–Sham eigenvalues above that method's valence band, aligned by the far atoms with no charge correction. They're among the ten bands on either side of the last filled one, less those that spread over the cell. Without spin or spin–orbit coupling each holds two electrons. HSE06's solid reservoirs have r²SCAN+rVV10's cells, which are scaled to its own minimum unless they hold layers, chains or molecules. In a limit that is rich in one of the host's elements, the monolayer sets the other's, and no further compound is considered. A method in which the monolayer is unstable against its elements has no such limits. Heights count from the bent sheet, and nearest atoms are in Å from the defect's middle, with z along the normal. Moments are Hirshfeld's. A small v is a vacancy.", "notes": ["Se_W(0) has opposed moments in HSE06, which favours them, so it may be a broken-symmetry stand-in for the true spin state. Its largest moment is 0.3 μB there, and 0.0 in r²SCAN+rVV10.", "Se_W(-2) fits the model of its charge poorly, so its correction is less sure.", "In HSE06 the level to the charge +2 lies well inside the valence band, and isn't listed."], "host_values": {"vacuum": "Energies count from the mean of the two faces' vacuum levels. In HSE06 that of the S face, at positive z, lies 0.74 eV above the Se face's.", "lattice_constants_Å": {"HSE06": [3.222], "r²SCAN+rVV10": [3.234], "rev-vdW-DF2": [3.238]}, "bonds_in_HSE06_Å": {"W–S": [2.41], "W–Se": [2.52]}, "band_gap_eV": {"HSE06": 2.24, "screened hybrid": 2.76, "r²SCAN+rVV10": 1.85, "rev-vdW-DF2": 1.74, "r²SCAN+rVV10 with spin–orbit coupling": 1.58, "G₀W₀ from r²SCAN, on HSE06's structure": 2.54}, "valence_band_from_the_vacuum_eV": {"HSE06": -5.82, "screened hybrid": -6.12, "r²SCAN+rVV10": -5.67, "rev-vdW-DF2": -5.64, "r²SCAN+rVV10 with spin–orbit coupling": -5.43}, "static_screening_length_in_r²SCAN+rVV10_Å": 41.2, "formation_energy_eV_per_formula_unit": {"HSE06": -2.31, "r²SCAN+rVV10": -2.05, "rev-vdW-DF2": -1.95}}, "formation_energy_when_neutral_eV": {"from solid Se (P3_121) and bcc W": {"HSE06": 6.17, "r²SCAN+rVV10": 5.67, "rev-vdW-DF2": 5.32}}, "charge_with_the_Fermi_level_at_mid_gap": {"HSE06": "0", "screened hybrid": "0", "r²SCAN+rVV10": "0", "rev-vdW-DF2": "0"}, "charges_stable_within_the_gap": {"HSE06": [1, 0, -1], "screened hybrid": [1, 0, -1]}, "charge_transition_levels": [{"transition": "(+1/0)", "from_the_vacuum_eV": {"HSE06": -5.53, "screened hybrid": -5.55, "r²SCAN+rVV10": -5.56, "rev-vdW-DF2": -5.64, "r²SCAN+rVV10 with spin–orbit coupling": -5.51}, "above_the_valence_band_eV": {"HSE06": 0.29, "screened hybrid": 0.57, "r²SCAN+rVV10": 0.11, "rev-vdW-DF2": 0.0, "r²SCAN+rVV10 with spin–orbit coupling": -0.09}, "below_the_conduction_band_eV": {"HSE06": 1.95, "screened hybrid": 2.2, "r²SCAN+rVV10": 1.74, "rev-vdW-DF2": 1.75, "r²SCAN+rVV10 with spin–orbit coupling": 1.67}}, {"transition": "(0/-1)", "from_the_vacuum_eV": {"HSE06": -4.38, "screened hybrid": -4.39, "r²SCAN+rVV10": -4.37, "rev-vdW-DF2": -4.4, "r²SCAN+rVV10 with spin–orbit coupling": -4.35}, "above_the_valence_band_eV": {"HSE06": 1.44, "screened hybrid": 1.72, "r²SCAN+rVV10": 1.3, "rev-vdW-DF2": 1.24, "r²SCAN+rVV10 with spin–orbit coupling": 1.08}, "below_the_conduction_band_eV": {"HSE06": 0.8, "screened hybrid": 1.04, "r²SCAN+rVV10": 0.55, "rev-vdW-DF2": 0.5, "r²SCAN+rVV10 with spin–orbit coupling": 0.5}}, {"transition": "(-1/-2)", "from_the_vacuum_eV": {"HSE06": -3.26, "screened hybrid": -3.27, "r²SCAN+rVV10": -3.28, "rev-vdW-DF2": -3.39, "r²SCAN+rVV10 with spin–orbit coupling": -3.28}, "above_the_valence_band_eV": {"HSE06": 2.56, "screened hybrid": 2.85, "r²SCAN+rVV10": 2.38, "rev-vdW-DF2": 2.25, "r²SCAN+rVV10 with spin–orbit coupling": 2.15}, "below_the_conduction_band_eV": {"HSE06": -0.32, "screened hybrid": -0.08, "r²SCAN+rVV10": -0.53, "rev-vdW-DF2": -0.5, "r²SCAN+rVV10 with spin–orbit coupling": -0.57}}], "agreement_of_the_methods": "HSE06, r²SCAN+rVV10 and rev-vdW-DF2 agree on the sign of the formation energy from the elements, and span 0.85 eV, or 14% of the largest. HSE06, screened hybrid, r²SCAN+rVV10 and rev-vdW-DF2 agree on its charge at mid-gap. From the vacuum, the 4 functionals' (+1/0) levels span 0.11 eV, or 5% of HSE06's gap. From the vacuum, the 4 functionals' (0/-1) levels span 0.03 eV, or 1% of HSE06's gap. From the vacuum, the 4 functionals' (-1/-2) levels span 0.13 eV, or 6% of HSE06's gap.", "states": [{"charge": 1, "method": "HSE06", "net_spin_μB": 1, "structure": "One Se lies 0.10 Å along the normal and 0.70 Å sideways from a site of W, with 2 S at 2.40 Å, 2 Se at 2.50 Å and 2 W at 2.74 Å. From it, that site's other neighbours are 1 S at 3.03 Å and 1 Se at 3.23 Å.", "largest_moments_μB": ["W 0.23", "W 0.22", "W 0.18", "W 0.18"], "Bader_charges_e": ["Se +0.33"], "one_electron_levels_in_the_gap_eV": {"HSE06": ["0.20: up, filled, 68% on W, 17% on Se, 15% on S", "0.98: up, empty, 48% on W, 27% on Se, 26% on S", "1.86: up, empty, 66% on W, 19% on Se, 15% on S", "2.21: up, empty, 58% on W, 27% on Se, 15% on S", "0.85: down, empty, 67% on W, 17% on Se, 16% on S", "1.34: down, empty, 53% on W, 26% on Se, 22% on S", "2.05: down, empty, 61% on W, 22% on Se, 17% on S", "2.22: down, empty, 60% on W, 26% on Se, 14% on S"], "r²SCAN+rVV10 with spin–orbit coupling": ["0.04: filled", "0.31: empty", "0.51: empty", "0.73: empty", "1.27: empty", "1.38: empty", "1.55 (×2): empty"]}, "charge_correction_eV": 0.75, "nearest_atoms": ["Se 0.00 0.00 0.23", "S 1.83 -0.31 1.74", "S -1.84 -0.31 1.74", "Se 1.75 -0.27 -1.54", "Se -1.75 -0.27 -1.54", "S 0.00 2.70 1.61", "Se 0.00 2.68 -1.58", "W 1.67 -2.17 0.15", "W -1.67 -2.17 0.15", "W -1.58 3.60 0.12", "W 1.58 3.60 0.12", "W 3.35 0.66 0.15", "W -3.35 0.66 0.15", "S 0.00 -3.07 1.67", "Se 0.00 -3.02 -1.56"]}, {"charge": 0, "method": "HSE06", "net_spin_μB": 0, "structure": "One Se lies 0.09 Å along the normal and 0.71 Å sideways from a site of W, with 2 S at 2.39 Å, 2 Se at 2.50 Å and 2 W at 2.73 Å. From it, that site's other neighbours are 1 S at 3.03 Å and 1 Se at 3.20 Å.", "largest_moments_μB": ["W 0.28", "W -0.28", "W -0.14", "W 0.14"], "Bader_charges_e": ["Se +0.34"], "one_electron_levels_in_the_gap_eV": {"HSE06": ["0.06: up, filled, 62% on Se, 24% on S, 13% on W", "0.40: up, filled, 65% on W, 18% on Se, 17% on S", "1.34: up, empty, 53% on W, 25% on Se, 22% on S", "2.05: up, empty, 61% on W, 22% on Se, 17% on S", "0.06: down, filled, 62% on Se, 24% on S, 13% on W", "0.40: down, filled, 65% on W, 18% on Se, 17% on S", "1.34: down, empty, 53% on W, 25% on Se, 22% on S", "2.05: down, empty, 61% on W, 22% on Se, 17% on S"], "r²SCAN+rVV10 with spin–orbit coupling": ["0.21 (×2): filled", "0.75 (×2): empty", "1.38 (×2): empty"]}, "nearest_atoms": ["Se 0.00 0.00 0.21", "S 1.83 -0.29 1.72", "S -1.83 -0.29 1.72", "S 0.00 2.69 1.60", "Se 1.75 -0.25 -1.56", "Se -1.75 -0.25 -1.56", "Se 0.00 2.66 -1.57", "W 1.69 -2.14 0.14", "W -1.69 -2.14 0.14", "W -1.59 3.58 0.12", "W 1.59 3.58 0.12", "W 3.34 0.70 0.14", "W -3.34 0.70 0.14", "S 0.00 -3.04 1.65", "Se 0.00 -2.99 -1.56"], "next_states_found": [{"higher_by_eV": {"HSE06": 0.15}, "net_spin_μB": 2, "structure": "One Se lies 0.12 Å along the normal and 0.66 Å sideways from a site of W, with 2 S at 2.37 Å, 2 Se at 2.53 Å and 2 W at 2.75 Å. From it, that site's other neighbours are 1 S at 3.02 Å and 1 Se at 3.21 Å."}]}, {"charge": -1, "method": "HSE06", "net_spin_μB": 1, "structure": "One Se lies 0.11 Å along the normal and 0.69 Å sideways from a site of W, with 2 S at 2.37 Å, 2 Se at 2.52 Å and 2 W at 2.74 Å. From it, that site's other neighbours are 1 S at 3.00 Å and 1 Se at 3.18 Å.", "largest_moments_μB": ["W 0.34", "W 0.34", "S 0.11", "Se 0.08", "W -0.06", "W -0.06"], "Bader_charges_e": ["Se +0.37"], "one_electron_levels_in_the_gap_eV": {"HSE06": ["0.16: up, filled, 63% on Se, 21% on S, 16% on W", "0.43: up, filled, 67% on W, 18% on Se, 15% on S", "0.87: up, filled, 50% on W, 27% on Se, 23% on S", "2.17: up, empty, 61% on W, 22% on Se, 17% on S", "0.04: down, filled, 55% on W, 23% on S, 22% on Se", "0.35: down, filled, 62% on Se, 27% on S, 12% on W", "0.73: down, filled, 67% on W, 17% on Se, 16% on S", "1.67: down, empty, 51% on W, 26% on Se, 23% on S", "2.16: down, empty, 61% on W, 22% on Se, 17% on S"], "r²SCAN+rVV10 with spin–orbit coupling": ["0.04: filled", "0.17: filled", "0.27: filled", "0.47: filled", "0.69: filled", "1.10: empty", "1.50 (×2): empty"]}, "charge_correction_eV": 0.76, "nearest_atoms": ["Se 0.00 0.00 0.22", "S -1.81 -0.31 1.72", "S 1.81 -0.31 1.72", "S 0.00 2.66 1.61", "Se 1.73 -0.27 -1.59", "Se -1.73 -0.27 -1.59", "Se 0.00 2.62 -1.58", "W -1.69 -2.15 0.13", "W 1.69 -2.15 0.13", "W -1.60 3.54 0.11", "W 1.60 3.54 0.11", "W 3.33 0.69 0.13", "W -3.33 0.68 0.13", "S 0.00 -3.05 1.64", "Se 0.00 -3.01 -1.56"]}, {"charge": -2, "method": "HSE06", "net_spin_μB": 0, "structure": "One Se lies 0.17 Å along the normal and 0.62 Å sideways from a site of W, with 2 S at 2.34 Å, 2 Se at 2.57 Å and 2 W at 2.77 Å. From it, that site's other neighbours are 1 S at 2.91 Å and 1 Se at 3.17 Å.", "Bader_charges_e": ["Se +0.42"], "one_electron_levels_in_the_gap_eV": {"HSE06": ["0.14: filled, 49% on W, 27% on S, 24% on Se", "0.51: filled, 66% on Se, 20% on S, 14% on W", "0.74: filled, 66% on W, 18% on Se, 16% on S", "1.25: filled, 49% on W, 28% on Se, 22% on S"], "r²SCAN+rVV10 with spin–orbit coupling": ["0.33 (×2): filled", "0.54 (×2): filled", "1.01 (×2): filled"]}, "charge_correction_eV": 3.1, "nearest_atoms": ["Se 0.00 0.00 0.28", "S 1.80 -0.35 1.72", "S -1.80 -0.35 1.72", "S 0.00 2.58 1.63", "Se 0.00 2.55 -1.62", "Se -1.71 -0.33 -1.60", "Se 1.71 -0.33 -1.61", "W 1.68 -2.20 0.13", "W -1.69 -2.20 0.13", "W -1.62 3.45 0.11", "W 1.62 3.45 0.11", "W -3.34 0.63 0.12", "W 3.33 0.63 0.12", "S 0.00 -3.10 1.64", "Se 0.00 -3.06 -1.56"], "next_states_found": [{"higher_by_eV": {"HSE06": 0.04}, "net_spin_μB": 0, "structure": "One Se lies 0.21 Å along the normal and 0.73 Å sideways from a site of W, with 1 S at 2.23 Å, 1 Se at 2.64 Å and 2 W at 2.65 Å. From it, that site's other neighbours are 2 S at 2.78 Å and 2 Se at 2.99 Å."}, {"higher_by_eV": {"HSE06": 0.45}, "net_spin_μB": 2, "structure": "One Se lies 0.10 Å along the normal and 0.85 Å sideways from a site of W, with 2 S at 2.42 Å, 2 Se at 2.54 Å and 2 W at 2.65 Å. From it, that site's other neighbours are 1 S at 3.12 Å and 1 Se at 3.30 Å."}]}], "run_times": ["r²SCAN+rVV10 single point in our DFT code (48 atoms): 16 s on 4 vCPUs (AMD EPYC).", "r²SCAN+rVV10 rough relaxations of the search, up to eight in turn, in our DFT code, 16 runs (48 atoms): 37 to 1,779 s each on 4 vCPUs (AMD EPYC, Intel Xeon).", "relaxations with a learned potential, and not DFT (48 atoms): 13 s on one shared H100.", "relaxations with the learned potential PET-MAD, and not DFT (48 atoms): 110 s on 16 vCPUs (AMD EPYC).", "r²SCAN+rVV10 single point in our DFT code, 7 runs (108 atoms): 27 to 148 s each on 16 vCPUs (AMD EPYC, Intel Xeon).", "r²SCAN+rVV10 relaxation in our DFT code, 11 runs (108 atoms): 85 to 214 s each on 16 vCPUs (AMD EPYC, Intel Xeon).", "HSE06 single point in our DFT code (108 atoms): 14 s on one H200.", "HSE06 relaxation in our DFT code, 9 runs (108 atoms): 11 to 35 s each on one H200.", "HSE06 search for a lower electronic state in our DFT code, 5 runs (108 atoms): 35 to 49 s each on one H200.", "r²SCAN+rVV10 search for a lower electronic state in our DFT code, 6 runs (108 atoms): 273 to 681 s each on 16 vCPUs (AMD EPYC, Intel Xeon).", "screened hybrid single point in our DFT code (108 atoms): 34 s on one H200.", "screened hybrid single point with a search for a lower electronic state in our DFT code, 5 runs (108 atoms): 36 to 110 s each on one H200.", "rev-vdW-DF2 single point in our DFT code (108 atoms): 26 s on 16 vCPUs (AMD EPYC).", "rev-vdW-DF2 relaxation with a search for a lower electronic state in our DFT code, 5 runs (108 atoms): 61 to 174 s each on 16 vCPUs (AMD EPYC, Intel Xeon).", "r²SCAN+rVV10 spin–orbit single point in our DFT code (108 atoms): 15 s on one H200.", "r²SCAN+rVV10 spin–orbit single point with a search for a lower electronic state in our DFT code, 5 runs (108 atoms): 16 to 34 s each on one H200.", "HSE06 search for a lower electronic state in our DFT code (108 atoms): 55 s on one H100."]}